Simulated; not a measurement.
{"formula": "Ba3Rh2RuO9", "space_group": "R3m", "property": "electronic permittivity and Born charges", "method": {"name": "HSE06 perturbation theory, with the ions held, on the structure from r²SCAN, in its magnetic order", "program": "dft", "known_error": "In our tests of HSE06 on 15 magnetic insulators, beside four in which it gave no value or didn't finish, the electronic permittivity was typically 6% from the measured one, and no crystal's mean error was much over 10%, except in two compounds of Eu, whose values were 20 and 51% too high, but no tested crystal had a moment on a 4d or 5d metal."}, "notes": ["The indices and the reflectance, at normal incidence, hold well below the gap and above the vibrations, and the polarisability is by Clausius and Mossotti's relation. A single permittivity is a mean over directions, and the single index and the reflectance follow from the mean electronic permittivity. The principal indices are listed lowest first, and the birefringence is their spread.", "Tensors have x along a and y in the plane of a and b, and a Born tensor is that of the atom at its site's listed position, with a row for each direction of the field. An element's sites are numbered in the structure's order.", "The structure's stability wasn't tested in HSE06.", "The remaining notes are on the crystal's structure and ground state.", "r²SCAN can choose the wrong magnetic order, or give one to a crystal that really has none."], "caution": "Some of these results are doubtful; see the notes after them.", "values": {"electronic_permittivity": 8.68, "refractive_index": 2.95, "principal_refractive_indices": [2.337, 2.337, 3.888], "birefringence": 1.551, "reflectance_below_the_gap": 0.243, "electronic_polarisability_Å3_per_formula_unit": 35.7, "electronic_permittivity_tensor": [[5.46, 0, 0], [0, 5.46, 0], [0, 0, 15.1]], "born_charges_e": [{"site": "Ba1", "mean": 3.09, "tensor": [[3.15, 0, 0], [0, 3.15, 0], [0, 0, 2.97]]}, {"site": "Ba2", "mean": 3.28, "tensor": [[3.3, 0, 0], [0, 3.3, 0], [0, 0, 3.24]]}, {"site": "Ba3", "mean": 2.68, "tensor": [[2.94, 0, 0], [0, 2.94, 0], [0, 0, 2.16]]}, {"site": "Rh1", "mean": 2.54, "tensor": [[1.25, 0, 0], [0, 1.25, 0], [0, 0, 5.13]]}, {"site": "Rh2", "mean": 2.1, "tensor": [[3.23, 0, 0], [0, 3.23, 0], [0, 0, -0.14]]}, {"site": "Ru", "mean": 8.03, "tensor": [[6.01, 0, 0], [0, 6.01, 0], [0, 0, 12.07]]}, {"site": "O1", "mean": -1.18, "tensor": [[-2.27, 0.63, 0.18], [0.63, -1.54, -0.11], [-0.07, 0.04, 0.27]]}, {"site": "O2", "mean": -3.34, "tensor": [[-3.61, 1.3, 1.55], [1.3, -2.11, -0.9], [4.09, -2.36, -4.31]]}, {"site": "O3", "mean": -2.72, "tensor": [[-2.15, 0.5, 0.19], [0.5, -1.57, -0.11], [0.4, -0.23, -4.44]]}]}, "structure": {"cell": {"a": 5.762, "c": 21.682}, "sites": [["Ba", "3a", 0, 0, 0], ["Ba", "3a", 0, 0, 0.2146], ["Ba", "3a", 0, 0, 0.4362], ["Rh", "3a", 0, 0, 0.7189], ["Rh", "3a", 0, 0, 0.835], ["Ru", "3a", 0, 0, 0.6018], ["O", "9b", 0.1567, 0.8433, 0.7776], ["O", "9b", 0.1636, 0.8364, 0.5535], ["O", "9b", 0.1779, 0.8221, 0.3258]], "relaxed_in": "r²SCAN", "starting_structure": "a guess, made by putting other elements into another crystal's structure, and relaxing or resizing it with learned potentials"}, "ground_state": {"method": "r²SCAN", "program": "dft", "energy_above_hull_meV_per_atom": 0, "magnetic_order": "ferromagnetic", "kind_of_order_is_decided_in_this_method": false}, "notes_on_the_results": {"notes": ["Where the gap without exact exchange is narrow or closed, as it is here, HSE06's electronic permittivity can be far off.", "The remaining notes are on the crystal's structure and ground state.", "The magnetic order is undecided, since the lowest states are too close to rank with confidence.", "The Ru ions lie on a symmetry axis and, by a rough count from the net moment, may have their d level partly filled, and no run started from a Jahn–Teller distortion that alternates from ion to ion. So r²SCAN could have missed a gap that needs such a distortion, or an order of the orbitals or charges.", "Without a U, the gap in r²SCAN of a compound with moments on an open d shell can be several times too narrow.", "The ground state leaves out spin–orbit coupling, which is strong on Ru, and can change or remove the moments, and with them the order and any gap."]}, "run_times": {"this_property": ["HSE06 single point (15 atoms, 49 k-points, spin-polarised): 63 s on 16 vCPUs (Intel Xeon).", "HSE06 DFPT permittivity and Born charges with their ground state (15 atoms, 49 k-points, further k-points of its own for the field's response, spin-polarised): 4.2 min on 32 vCPUs (AMD EPYC).", "Together these used 2.5 vCPU-hours."]}}